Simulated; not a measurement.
{"formula": "Tl2Sr2NpO6", "space_group": "C2/m", "property": "relaxed structure and formation energy", "method": {"name": "r²SCAN", "program": "dft", "known_error": "On compounds of Pa to Cm in our tests, with or without rVV10, it missed over 50 measured formation enthalpies by 0.07 to 0.08 eV per atom and 147 volumes by 2.2% on average."}, "notes": ["A learned potential took the relaxation's first steps, and DFT finished it. No distortion of lower symmetry was looked for, except any that an order of spins or orbitals brings, so the crystal may be unstable against one.", "The values with spin–orbit coupling rest on a further run, with no atom moved and the spins started along c. All the others leave it out. With Pa to Cm we haven't tested the coupling's effect on the formation energy against measurement, and it can differ much between functionals and between programs.", "The hull is built from a list of measured and predicted phases of these elements, in the same method. Most of those were relaxed by a learned potential and then loosely by DFT, which in a few left the potential's cell as it was.", "In our tests the cohesive energies of Th to Cm missed by up to 1 eV per atom.", "Without spin–orbit coupling, which lowers free atoms of Tl, Pb, Bi and Po, the cohesive energy is too high.", "A label such as O1 counts that element's sites, in the structure's order.", "Our list of phases has no other structure of this formula, so none was compared.", "A partly filled 5f shell has several states in r²SCAN, and a calculation can end in one that is up to 0.1 eV per atom above the lowest, with another gap and another ranking of the magnetic orders.", "The moments on neptunium are the spins alone, without the orbital moment, which opposes the spin and is usually as large or larger. The real moments on neptunium, and their order, may be quite different, or they may vanish.", "Neptunium has no stable isotope, so this crystal is radioactive.", "With spin–orbit coupling a gap in r²SCAN is usually too narrow, so it needn't be nearer the real one than the gap without.", "r²SCAN can choose the wrong magnetic order, or give one to a crystal that really has none."], "caution": "Some of these results are doubtful; see the notes after them.", "values": {"formation_energy_eV_per_atom": -2.485, "energy_above_hull_meV_per_atom": 85, "cohesive_energy_eV_per_atom": 5.14, "band_gap_eV": 2.1, "gap_is_direct": true, "least_direct_gap_eV": 2.1, "density_g_per_cm3": 7.08, "volume_Å3_per_atom": 19.54, "magnetic_order": "ferromagnetic", "kind_of_order_is_decided_in_this_method": false, "net_moment_μB_per_formula_unit": 1.0, "formation_energy_with_spin_orbit_eV_per_atom": -2.482, "band_gap_with_spin_orbit_eV": 1.86, "dimensions_of_bonding": 3, "is_polar": false, "nearest_neighbours_Å": {"Np–O": 2.05, "Sr–O": 2.51, "Tl–O": 2.69}, "neighbours": {"Tl": "4 O (2 at 2.69 and 2 at 2.84 Å) [TlO₄, all to one side, with angles of 67, 99, 107 and 171°; 2 more O at 3.25 Å]", "Sr": "6 O (2 at 2.51, 2 at 2.52 and 2 at 2.58 Å)", "Np": "6 O (4 at 2.05 and 2 at 2.14 Å) [NpO₆ octahedron, angles 85 to 95°]", "O1": "1 Np at 2.14 Å, 2 Sr at 2.58 Å and 2 Tl at 2.69 Å", "O2": "1 Np at 2.05 Å, 2 Sr at 2.51 and 2.52 Å and 1 Tl at 2.84 Å"}, "shortest_distances_of_other_pairs_Å": {"Tl–Tl": 3.48, "Sr–Sr": 3.5, "Sr–Np": 3.61, "Tl–Np": 3.73, "Tl–Sr": 3.8}, "lowest_mixture_of_other_formulas": [{"formula": "Sr2NpO5", "space_group": "P2_1/c", "share_of_atoms": 0.727, "formation_energy_eV_per_atom": -3.284, "structure_is_by_analogy": true}, {"formula": "Tl2O", "space_group": "R-3m", "share_of_atoms": 0.273, "formation_energy_eV_per_atom": -0.664, "structure_is_from": "the Materials Project"}], "energy_above_that_mixture_meV_per_atom": 85}, "structure": {"cell": {"a": 6.358, "b": 10.729, "c": 6.602, "beta": 107.34}, "sites": [["Tl", "4g", 0, 0.1623, 0], ["Sr", "4h", 0, 0.3368, 0.5], ["Np", "2c", 0, 0, 0.5], ["O", "4i", 0.2131, 0, 0.3029], ["O", "8j", 0.193, 0.141, 0.6657]], "relaxed_in": "r²SCAN", "before_relaxation": {"source": "a calculated one from the Alexandria database", "space_group": "C2/m", "cell": {"a": 6.391, "b": 10.822, "c": 6.716, "beta": 106.68}, "sites": [["Tl", "4g", 0, 0.1607, 0], ["Sr", "4h", 0, 0.3361, 0.5], ["Np", "2c", 0, 0, 0.5], ["O", "4i", 0.2159, 0, 0.3086], ["O", "8j", 0.1912, 0.1412, 0.6652]]}}, "notes_on_the_results": {"notes": ["Another state ties with parallel spins, which are shown by convention.", "The lowest orders that were compared lie within 1 meV per magnetic atom of each other, so in this method the crystal would order only below about 10 K, if at all, unless other pairs of spins couple more strongly.", "Through its 4 O, Tl shares edges with 1 Tl and 2 Np, and corners with 8 Sr. Through its 6 O, Sr shares edges with 3 Sr and 3 Np, and corners with 8 Tl. Through its 6 O, Np shares edges with 4 Tl and 6 Sr.", "The formation energy is relative to hcp Tl, fcc Sr (ferromagnetic in r²SCAN, unlike the real metal; the moments lower that metal by about 8 meV per Sr atom), α-Np and O₂ molecules.", "The magnetic order is undecided, since the lowest states are too close to rank with confidence.", "The band gap is direct, at the zone-boundary point k = (0, 0, 0.5). Both edges of the gap belong to the majority spin. The valence bands are as high at the zone-boundary point k = (0, 1, 0.5), to within 0.01 eV. r²SCAN puts the filled 5f levels of neptunium too high and the empty ones too low, so the real gap may be much wider than r²SCAN's, as it was by 1.5 to 2 eV in our tests of three dioxides. Here k is in the reciprocal axes of the conventional cell."]}, "run_times": {"relaxation_and_ground_state": ["The learned potential PET-OMat, first guess at the structure, which DFT may not use (11 atoms): 12 s on 4 vCPUs (Intel Xeon).", "r²SCAN single point, 7 runs: from 6 s (11 atoms, 45 k-points, light settings) to 65 s (22 atoms, 24 k-points, spin-polarised, light settings) on 4 vCPUs (Intel Xeon), summing to 3.8 min.", "r²SCAN single point, 13 runs (spin-polarised): from 18 s (22 atoms, 30 k-points, light settings) to 59 s (22 atoms, 32 k-points, light settings) on 16 vCPUs (Intel Xeon), summing to 7.6 min.", "r²SCAN relaxation (11 atoms, 45 k-points, spin-polarised, 7 steps): 43 s on 16 vCPUs (Intel Xeon).", "r²SCAN single point with band energies, 2 runs (11 atoms, 192 k-points, spin-polarised): 25 s (bands at 28 k-points) and 41 s (bands at 85 k-points) on 16 vCPUs (Intel Xeon).", "r²SCAN single point with band energies (11 atoms, 30 k-points, bands at 18 k-points, spin-polarised): 30 s on 4 vCPUs (Intel Xeon).", "r²SCAN+SOC single point with band energies, 2 runs (11 atoms, 30 k-points): 66 s (bands at 18 k-points) and 3.6 min (with a search for the band edges over many further k-points) on 16 vCPUs (Intel Xeon).", "Together these used 4.1 vCPU-hours."]}}